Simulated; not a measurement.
{"formula": "ThAs8O18", "space_group": "C2/c", "property": "Bader charges", "method": {"name": "r²SCAN, with Bader's analysis of the density", "program": "our DFT code", "known_error": "In our tests on over 100 crystals, our DFT code's and VASP's mean charges of an element differed by 0.01 e in the median, and by about 0.3 e at most, in perchlorates, where our DFT code's match a calculation with all the electrons."}, "notes": ["Sites are numbered by element in the order of the structure's list, and are given only where an element's atoms differ by 0.05 e or more.", "A Bader charge is not an oxidation state: in a salt it's usually smaller, and in an alloy it also counts how the atoms share the space.", "Our own script averages the atoms' charges, and gives any maximum of the density on a bond between two like atoms of a non-metal or metalloid to those atoms.", "The values leave out spin–orbit coupling.", "The remaining notes are on the crystal's structure and ground state.", "The gap in r²SCAN is typically 20 to 30% too narrow, by our tests."], "structure": {"cell": {"a": 18.35, "b": 5.23, "c": 17.497, "beta": 99.5}, "sites": [["Th", "4e", 0, 0.2175, 0.25], ["As", "8f", 0.001, 0.276, 0.5929], ["As", "8f", 0.1227, 0.3198, 0.4832], ["As", "8f", 0.1503, 0.2859, 0.7765], ["As", "8f", 0.1899, 0.3592, 0.1388], ["O", "8f", 0.033, 0.0302, 0.8648], ["O", "8f", 0.041, 0.4872, 0.1483], ["O", "8f", 0.0643, 0.1506, 0.5404], ["O", "8f", 0.07, 0.3838, 0.9774], ["O", "8f", 0.0992, 0.486, 0.3074], ["O", "8f", 0.1056, 0.0351, 0.7342], ["O", "8f", 0.1914, 0.4252, 0.5599], ["O", "8f", 0.2084, 0.4016, 0.716], ["O", "8f", 0.2117, 0.1964, 0.8575]], "relaxed_in": "r²SCAN", "starting_structure": "a measured one from the Crystallography Open Database"}, "values": {"mean_charges_e": {"Th": 2.97, "As": 2.38, "O": -1.22}, "charges_of_unlike_sites_e": {"As1": 2.86, "As2": 1.91, "As3": 2.87, "As4": 1.88}, "mean_basin_volumes_Å3": {"Th": 17.0, "As": 12.6, "O": 15.8}}, "ground_state": {"method": "r²SCAN", "program": "our DFT code", "energy_above_hull_meV_per_atom": 0, "magnetic_order": "none"}, "notes_on_the_results": {"notes": ["The basins leave out 3% of the cell, where the density is under 0.001 electrons per bohr³."]}, "run_times": {"this_property": ["Our DFT code, r²SCAN single point with Bader charges (54 atoms, 60 k-points): 52 s on 16 vCPUs (AMD EPYC)."]}}